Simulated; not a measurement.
{"formula": "Ba3Mg2In", "space_group": "Cmmm", "property": "orbital make-up of the electronic states", "method": {"name": "r²SCAN, with Löwdin's projections of the states", "program": "our DFT code", "known_error": "In our tests on 61 crystals, our DFT code and VASP agreed within 0.05 eV on a centre and 1 point on a share nine times in ten, but another choice of orbitals often changes a share by 10 to 60% of itself, and typically moves a centre by 0.1 eV, or by 0.3 for an early metal's d and 0.7 for a metal's p."}, "notes": ["Our DFT code projects the states on free atoms' orbitals, made orthogonal by Löwdin's method, and our own script averages over energy, so counts and shares are approximate.", "A shell's centre is the mean energy of the middle 80% of its filled states, over all its element's atoms, and its marks are the means around their 10% and 90% points. Its count includes its share of the bonds, so a formally empty shell has one too.", "Energies are from the Fermi level, and states are counted down to −17 eV. A shell may have gaps between its marks, so its centre is a mean and needn't be a level. Weight in a distant band can pull a mark far out, and the centre too.", "Densities of states are of both spins, and are converged to about 5%, except beside narrow peaks and in dips. Those at the Fermi level are averaged over about 0.1 eV, so beside a steep edge they take in its tail.", "The rest of the states lies in shells that aren't named, such as most elements' outer s, or in no orbital, as between the atoms. Most metals' empty p shells aren't projected on, so their neighbours' counts and shares take in part of that weight.", "The empty d shell of Ba is projected on for the shares, and not for the counts.", "The d shell of Ba is wide enough to take in part of the neighbours' states, so its weight at the Fermi level can be too high.", "These states are calculated without spin–orbit coupling, which would split Ba 5p and In 5p."], "values": {"filled_shells": {"Ba 5p": {"electrons_per_atom": 6.0, "centre_eV": -14.19, "lower_mark_eV": -14.4, "upper_mark_eV": -14.0}, "In 5s": {"electrons_per_atom": 1.7, "centre_eV": -4.96, "lower_mark_eV": -5.5, "upper_mark_eV": -3.3}, "In 5p": {"electrons_per_atom": 3.1, "centre_eV": -0.89, "lower_mark_eV": -3.7, "upper_mark_eV": -0.2}}, "states_at_the_fermi_level_per_eV_per_atom": 0.75, "mean_states_per_eV_per_atom_in_ranges_from_the_fermi_level": {"−1.5 to 0 eV": 0.74, "−0.3 to 0 eV": 0.76, "0 to 0.3 eV": 0.91, "0 to 1.5 eV": 0.74}, "shares_at_the_fermi_level_percent": {"Ba 5d": 54, "In 5p": 20, "In 5s": 1, "the rest": 25}, "states_at_the_fermi_level_per_eV_per_atom_of_its_element": {"Ba 5d": 0.81, "In 5s": 0.035, "In 5p": 0.9}}, "structure": {"cell": {"a": 6.133, "b": 18.405, "c": 4.321}, "sites": [["Ba", "2a", 0, 0, 0], ["Ba", "4i", 0, 0.3395, 0], ["Mg", "4j", 0, 0.171, 0.5], ["In", "2c", 0.5, 0, 0.5]], "relaxed_in": "r²SCAN", "starting_structure": "a calculated one from the Alexandria database"}, "ground_state": {"method": "r²SCAN", "program": "our DFT code", "energy_above_hull_meV_per_atom": 61, "magnetic_order": "none"}, "notes_on_the_results": {"notes": ["Within 1.5 eV of the Fermi level the density of states, per eV and atom and averaged over about 0.1 eV, is highest (1.07) at the upper end of that range. Within 1.5 eV of the Fermi level it is lowest (0.22) at the lower end of that range."]}, "run_times": {"this_property": ["Our DFT code, r²SCAN single point with density of states, 2 runs (6 atoms, 288 k-points, 1,815-point k-mesh for the density of states): 15 to 23 s each on 16 vCPUs (AMD EPYC).", "Of these, the runs added for the analysis of the shells (methods run: r²SCAN) used 6.1 vCPU-minutes.", "Of these, the runs added for the analysis of the Fermi level (methods run: r²SCAN) used 4.0 vCPU-minutes.", "A calculation may also rest on runs that weren't added for it."]}}